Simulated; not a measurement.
{"property": "core-level binding energies and their shifts (XPS)", "surface": "amorphous Al₂O₃ with 7.2 OH per nm²", "species": "Hacac (acetylacetone (enol)), adsorbed whole. 1 of its O is bonded to 1 Al of the surface. It accepts 1 hydrogen bond. Within the adsorbate 1 O–H bond opened and 1 O–H bond formed.", "structure_from": "r²SCAN+rVV10 in our DFT code relaxed it, after a search with a learned potential. It's the lowest structure found in which the adsorbate stays whole, and its reactions, which may lead lower, weren't searched for. In that functional it lies at -1.44 eV from the clean slab and the free adsorbate.", "series": ["Core levels after adsorption of the β-diketones on amorphous Al₂O₃ with 7.2 OH per nm², changing the end groups", "Core levels after adsorption of Hacac on hydroxylated amorphous oxides, changing the oxide", "Core levels after adsorption of Hacac on hydroxylated Al₂O₃, changing its form and face", "Core levels after adsorption of Hacac on amorphous Al₂O₃, changing how the surface is ended"], "slab": "The slab was cut from a glass that the learned potential PET-MAD-S 1.6 quenched from the melt, and that r²SCAN+rVV10 relaxed to zero stress. Its lower part is held, and carries three split water molecules. That potential placed the water, and annealed the slab, and r²SCAN+rVV10 then chose among several forms. Here its cell has 36 Al, 63 O, 22 H and 5 C in all, on 1.11 nm², which makes 0.90 of the added species per nm². This is one patch of 1.1 nm² of one glass, whose sites differ from each other and from other patches'. The clean face is metastable, as a rearranged form of a slab of 111 atoms lies about 1.0 eV lower in r²SCAN+rVV10.", "definition": "A binding energy is the energy that takes one electron out of that atom's core shell, with the other electrons relaxed and the nuclei held, as in the main line of an X-ray photoelectron spectrum (XPS). It counts from the clean face's vacuum level, with the substrate's own lines held where they are on the clean face, as spectra are aligned in practice. A measured spectrum counts from the sample's Fermi level, and so lies several eV lower, so it's the distances between the lines here, the substrate's included, that compare with one. A shift is this line less the other, so that a positive one is a higher binding energy. Its initial-state part is the change in the depth of the shell's Kohn–Sham level without a hole, and its final-state part is the rest, which is negative where the hole is better screened. Satellites, multiplets and vibrations are left out.", "method": "Plane-wave PAW DFT in VASP 6.6.1, in r²SCAN, HSE06 and PBEsol, all on that one structure, with a cutoff of 450 eV, real-space projectors, Gaussian smearing of 0.05 eV, the Γ point, and the Coulomb kernel cut off across the vacuum. The PAW files are Al_GW, O, H and C. Each energy is the difference of two self-consistent total energies, with and without the hole (ΔSCF). The hole is spherical and has no spin, and the rest of the core is frozen. The runs have no spin. The electron leaves the slab. Our own classical correction turns the thin slab, with a hole in every cell, into a thick solid with one hole. It treats the hole as a charge in a layered dielectric (after Komsa and Pasquarello, Phys. Rev. Lett. 110, 095505, 2013), whose permittivity is the slab's own answer to a field in r²SCAN. With a hole the bands' fillings are held, with few or no empty bands, so VASP's warnings of too few bands and of their order are expected. The energy is minimised until a step gains under 3 meV, or for at most 16 steps (twice, if those still gain over 30), in PBEsol from the ground state's orbitals, and then in each other functional from the last one's. That aims at the state which grows out of the ground state, though where the hole pulls an empty level down, electrons can drift into it. Charges are Bader's, from critic2, and count the hole's own. They're only a rough guide to a shift, since a hole makes its atom's basin swell, and the border between two atoms of one element moves easily. So a species' gain of Bader electrons overstates what the hole draws from the slab, most of all where its atom is bonded to the surface. A bond here is a distance within about 0.4 Å of the sum of two covalent radii.", "scale": "The calculation gives only differences, so each functional is made to match one measured line of each element, which no shift depends on: O 1s at 539.9 eV in H2O gas (as given by Ozaki et al., 2016); C 1s at 290.84 eV in CH4 gas (as given by Wang and Chong, 2025); Al 2p3/2 at 72.7 eV from the Fermi level in aluminium (as given by Preobrajenski et al., 2021), with HSE06 made to match r²SCAN on AlCl3 gas instead. ", "known_errors": "Our lab check was on OH, water and small molecules on oxides, half of them on TiO₂. r²SCAN missed 14 measured shifts between two lines of one element in one sample by 0.30 eV on average, or 11% of their mean size (HSE06 by 0.31 eV and PBEsol by 0.29 eV), and by 1.1 at most, and had the right sign in 14 of the 14 of 0.2 eV or more. It missed 4 distances between lines of unlike elements by 0.34 eV on average, or 0.16% (HSE06 by 0.26 eV and PBEsol by 0.53 eV), and by 0.5 at most. That met our own marks. The scale of Al is set in a metallic crystal, and carries over to other materials less well. On such scales r²SCAN's binding energies of gases were off from measurements by -0.1 to +0.1 eV for Sn, -1.2 to -0.3 eV for Ti, -1.1 to -0.3 eV for Cr, +0.3 to +0.4 eV for Fe and +0.2 to +0.9 eV for Co (at most 0.3%), and no other element was tested. A distance between such a line and another element's has that error too, and shifts between like compounds should be surer. On the molecules by which we chose the PAW files, r²SCAN's shifts differed on average from those of all-electron PySCF, whose whole core relaxes, by 0.03 eV for O (2%; 8 molecules; 0.05 eV in the final-state part alone), 0.05 eV for C (1%; 10 molecules; 0.03 eV in the final-state part alone) and 0.15 eV for Al (6%; 6 molecules; 0.09 eV in the final-state part alone). In tests on a few insulators and semiconductors, a line moved by 0.03 eV on average and 0.16 at most with the holes twice as far apart, at the same coverage (21 holes, in PBEsol); by 0.03 eV on average and 0.10 at most with a thicker slab (9 holes, in PBEsol); by 0.01 eV on average and 0.08 at most with a finer k-mesh (15 holes, in PBEsol); by 0.03 eV on average and 0.13 at most with a cutoff of 600 eV and exact projectors (9 holes, in r²SCAN). Between our thin slabs of one compound, the distance of the substrate's own lines from each other varies by up to about 0.4 eV (0.7 in SrTiO₃). No shift of a surface species from a free molecule was checked against measurements, and such a one also has the error of the face's vacuum level. The lines are for this coverage, and include the field of the species in the other cells. In three PBEsol tests outside metals, a quarter of the coverage moved a line by 0.14 to 0.37 eV, or 14 to 27% of the species' change to the vacuum level. A line also depends on its structure: bonds 0.02 Å shorter moved one molecule's Hf 4f by 0.22 eV.", "substrate": {"about": "Its own lines are of a hole on one atom near the clean slab's middle, which is only 5 Å under its outermost atoms, moved by their initial-state shifts to the mean of that element's atoms there.", "binding_energy_eV": {"Al 2p3/2": {"r²SCAN": 79.2, "HSE06": 79.16, "PBEsol": 78.93}, "O 1s": {"r²SCAN": 536.03, "HSE06": 535.99, "PBEsol": 536.04}}, "standard_deviation_of_those_atoms'_levels_in_r²SCAN_eV": {"Al": 0.38, "O": 0.44}, "electronic_permittivity_in_the_slab's_middle_in_r²SCAN": 2.8, "change_of_the_vacuum_level_from_the_clean_face's_in_r²SCAN_eV": -0.78}, "lines": [{"line": "O 1s", "atom": "O1", "which_is": "O in Hacac, bonded to C, and to Al of the surface", "atoms_like_it_with_itself": 1, "bond_lengths_ang": {"C": [1.29], "surface Al": [1.96]}, "hydrogen_bonds": ["accepted from O, 1.58 Å from the H"], "height_over_the_clean_face's_outermost_heavy_atom_ang": -0.1, "binding_energy_eV": {"r²SCAN": 537.96, "HSE06": 537.96, "PBEsol": 537.97}, "shifts": [{"from": "the substrate's own line", "eV": {"r²SCAN": 1.93, "HSE06": 1.97, "PBEsol": 1.93}, "initial-state_part_in_r²SCAN_eV": 1.86, "final-state_part_in_r²SCAN_eV": 0.07}, {"from": "free Hacac's O bonded to C", "eV": {"r²SCAN": 0.74, "HSE06": 0.77, "PBEsol": 0.64}, "initial-state_part_in_r²SCAN_eV": 1.58, "final-state_part_in_r²SCAN_eV": -0.84}], "in_r²SCAN": {"bader_charge_without_and_with_the_hole_e": [-1.3, -0.78], "species'_gain_of_bader_electrons_with_the_hole": 0.12, "correction_for_the_hole's_images_already_included_eV": 2.99}}, {"line": "C 1s", "atom": "C2", "which_is": "C in Hacac, bonded to O and 2 C", "atoms_like_it_with_itself": 2, "bond_lengths_ang": {"O": [1.29], "C": [1.41, 1.48]}, "height_over_the_clean_face's_outermost_heavy_atom_ang": 0.4, "rerun": "So r²SCAN and HSE06 were run again from r²SCAN's own ground state, which stops sooner, with less of that transfer, and those are the values here. Where a transfer is real, the first value may be the better one. PBEsol's correction for the images takes the new dipole too. At first r²SCAN gave 292.74 eV.", "doubt": "Its energy was slow to settle, probably as electrons drifted into a level that the hole pulls down. So every functional's value may include some or all of that transfer, and a measured line may be split, or lie higher. ", "binding_energy_eV": {"r²SCAN": 293.09, "HSE06": 293.35, "PBEsol": 292.92}, "shifts": [{"from": "free Hacac's C bonded to O and 2 C (the mean of 2 such atoms, at 292.87 eV in r²SCAN)", "eV": {"r²SCAN": 0.22, "HSE06": 0.3, "PBEsol": 0.07}, "initial-state_part_in_r²SCAN_eV": 1.3, "final-state_part_in_r²SCAN_eV": -1.08}], "in_r²SCAN": {"bader_charge_without_and_with_the_hole_e": [0.78, -0.36], "species'_gain_of_bader_electrons_with_the_hole": 0.21, "range_of_the_like_atoms'_initial-state_shifts_from_this_one_eV": [0.0, 0.06], "correction_for_the_hole's_images_already_included_eV": 3.0}}, {"line": "O 1s", "atom": "O3", "which_is": "O in Hacac, bonded to H and C", "atoms_like_it_with_itself": 1, "bond_lengths_ang": {"H": [1.01], "C": [1.31]}, "hydrogen_bonds": ["accepted from O, 1.97 Å from the H", "donated to O, 1.58 Å from the H"], "height_over_the_clean_face's_outermost_heavy_atom_ang": 0.2, "binding_energy_eV": {"r²SCAN": 539.29, "HSE06": 539.32, "PBEsol": 539.21}, "shifts": [{"from": "the substrate's own line", "eV": {"r²SCAN": 3.26, "HSE06": 3.33, "PBEsol": 3.17}, "initial-state_part_in_r²SCAN_eV": 2.84, "final-state_part_in_r²SCAN_eV": 0.42}, {"from": "free Hacac's O bonded to H and C", "eV": {"r²SCAN": 0.6, "HSE06": 0.65, "PBEsol": 0.49}, "initial-state_part_in_r²SCAN_eV": 1.49, "final-state_part_in_r²SCAN_eV": -0.89}], "in_r²SCAN": {"bader_charge_without_and_with_the_hole_e": [-1.23, -0.74], "species'_gain_of_bader_electrons_with_the_hole": 0.11, "correction_for_the_hole's_images_already_included_eV": 3.01}}, {"line": "C 1s", "atom": "C4", "which_is": "C in Hacac, bonded to 3 H and C", "atoms_like_it_with_itself": 1, "bond_lengths_ang": {"H": [1.09, 1.09, 1.1], "C": [1.48]}, "height_over_the_clean_face's_outermost_heavy_atom_ang": 0.6, "binding_energy_eV": {"r²SCAN": 290.39, "HSE06": 290.46, "PBEsol": 290.29}, "shifts": [{"from": "free Hacac's C bonded to 3 H and C (the one at 290.88 eV in r²SCAN, 1.50 Å from its heavy neighbour)", "eV": {"r²SCAN": -0.49, "HSE06": -0.48, "PBEsol": -0.59}, "initial-state_part_in_r²SCAN_eV": 0.45, "final-state_part_in_r²SCAN_eV": -0.94}], "in_r²SCAN": {"bader_charge_without_and_with_the_hole_e": [-0.01, -1.16], "species'_gain_of_bader_electrons_with_the_hole": 0.1, "correction_for_the_hole's_images_already_included_eV": 3.06}}, {"line": "C 1s", "atom": "C5", "which_is": "C in Hacac, bonded to 3 H and C", "atoms_like_it_with_itself": 1, "bond_lengths_ang": {"H": [1.09, 1.09, 1.1], "C": [1.48]}, "height_over_the_clean_face's_outermost_heavy_atom_ang": 0.8, "binding_energy_eV": {"r²SCAN": 290.98, "HSE06": 291.05, "PBEsol": 290.89}, "shifts": [{"from": "free Hacac's C bonded to 3 H and C (the one at 291.21 eV in r²SCAN, 1.49 Å from its heavy neighbour)", "eV": {"r²SCAN": -0.23, "HSE06": -0.19, "PBEsol": -0.31}, "initial-state_part_in_r²SCAN_eV": 0.6, "final-state_part_in_r²SCAN_eV": -0.83}], "in_r²SCAN": {"bader_charge_without_and_with_the_hole_e": [0.04, -1.13], "species'_gain_of_bader_electrons_with_the_hole": 0.08, "correction_for_the_hole's_images_already_included_eV": 3.09}}, {"line": "C 1s", "atom": "C6", "which_is": "C in Hacac, bonded to H and 2 C", "atoms_like_it_with_itself": 1, "bond_lengths_ang": {"H": [1.08], "C": [1.38, 1.41]}, "height_over_the_clean_face's_outermost_heavy_atom_ang": 0.8, "binding_energy_eV": {"r²SCAN": 290.43, "HSE06": 290.49, "PBEsol": 290.43}, "shifts": [{"from": "free Hacac's C bonded to H and 2 C", "eV": {"r²SCAN": 0.29, "HSE06": 0.33, "PBEsol": 0.19}, "initial-state_part_in_r²SCAN_eV": 1.12, "final-state_part_in_r²SCAN_eV": -0.83}], "in_r²SCAN": {"bader_charge_without_and_with_the_hole_e": [0.12, -1.26], "species'_gain_of_bader_electrons_with_the_hole": 0.1, "correction_for_the_hole's_images_already_included_eV": 3.06}}, {"line": "Al 2p3/2", "atom": "Al7", "which_is": "surface Al bonded to 5 O, and to O of the species", "atoms_like_it_with_itself": 1, "bond_lengths_ang": {"O": [1.83, 1.86, 1.89, 1.96, 2.14], "species O": [1.96]}, "height_over_the_clean_face's_outermost_heavy_atom_ang": -1.9, "binding_energy_eV": {"r²SCAN": 79.96, "HSE06": 79.93, "PBEsol": 79.66}, "shifts": [{"from": "the substrate's own line", "eV": {"r²SCAN": 0.76, "HSE06": 0.77, "PBEsol": 0.73}, "initial-state_part_in_r²SCAN_eV": 0.64, "final-state_part_in_r²SCAN_eV": 0.12}], "in_r²SCAN": {"bader_charge_without_and_with_the_hole_e": [2.52, 2.97], "correction_for_the_hole's_images_already_included_eV": 2.75}}], "agreement_of_the_functionals": {"shifts_whose_sign_they_agree_on": 8, "shifts_whose_sign_they_disagree_on": 0, "other_shifts_within_0.1_eV_of_zero_in_one_or_more": 1, "their_mean_span": "0.13 eV, or 13% of the shifts' mean size"}, "clean_face's_top_atoms'_binding_energies_in_r²SCAN_eV": ["O bonded to H and 2 Al, 1.3 Å deep: 537.32", "O bonded to H and 2 Al, 2.4 Å deep: 537.54", "Al bonded to 5 O, 1.4 Å deep: 79.40", "Al bonded to 5 O, 3.2 Å deep: 79.84", "O bonded to H and Al, 0.0 Å deep: 536.31", "O bonded to H and Al, 0.5 Å deep: 537.19", "O bonded to H and 3 Al, 2.9 Å deep: 537.35", "Al bonded to 6 O, 2.8 Å deep: 79.67", "O bonded to 3 Al, 2.8 Å deep: 535.97", "O bonded to 3 Al, 2.8 Å deep: 536.76", "Al bonded to 4 O, 3.0 Å deep: 79.31", "O bonded to 2 Al, 2.5 Å deep: 535.84"], "structure": {"about": "In Å, with z along the outward normal. The atoms with lines are numbered, and the rest of the species and the slab's nearest atoms follow.", "cell_ang": [[10.363, 0.0, 0.0], [-0.074, 10.699, 0.0], [0.0, 0.0, 23.0]], "atoms": ["O1 0.00 0.00 0.00", "C2 -1.03 0.58 0.51", "O3 -1.16 -2.21 0.26", "C4 -1.03 2.05 0.71", "C5 -3.44 -2.36 0.86", "C6 -2.16 -0.18 0.86", "Al7 0.72 0.15 -1.82", "C -2.22 -1.55 0.67", "H -4.13 -1.88 1.55", "H -3.19 -3.36 1.22", "H -3.93 -2.46 -0.11", "H -3.04 0.33 1.24", "H -0.11 2.51 0.37", "H -1.89 2.49 0.18", "H -1.19 2.26 1.77", "H -0.47 -1.50 0.06", "O 1.77 -1.36 -1.80", "O 2.07 1.30 -1.27", "O -0.84 -0.79 -2.34", "O -0.40 1.67 -2.35", "H -0.05 -3.68 -0.45", "O 1.72 0.46 -3.68", "O -3.87 3.14 -0.53", "H 1.83 2.14 -0.84", "O 6.15 -1.75 -2.41", "O 1.68 3.94 -0.42", "H -4.31 2.52 0.05", "Al -1.73 0.65 -2.90", "H 2.11 4.27 0.37", "Al 2.70 -1.13 -3.41", "O 0.76 -3.97 -0.87", "H -3.02 4.65 -1.37", "Al 3.07 1.52 -2.79", "H 3.55 -2.13 0.40", "H 4.67 -2.22 -2.57", "O 3.35 -2.99 0.03", "Al -0.82 -2.14 -3.47", "Al 0.20 2.98 -3.33", "O -3.38 1.08 -2.35", "Al -4.03 2.84 -2.30"]}, "run_times": ["the ground state of a slab in VASP, in PBEsol and then r²SCAN and then HSE06, with its answer to a field (126 atoms): 886 s on 16 vCPUs (AMD EPYC).", "a core hole of a slab in VASP, in PBEsol and then r²SCAN and then HSE06, 7 runs (126 atoms): 397 to 661 s each on 16 vCPUs (AMD EPYC, Intel Xeon).", "a core hole of a slab in VASP, in r²SCAN and then HSE06 (126 atoms): 745 s on 16 vCPUs (Intel Xeon)."]}